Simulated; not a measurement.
{"material": "amorphous Hf₈₇Lu₁₃ oxynitride with 31% N", "nominal_atomic_percent": {"Hf": 32.52, "Lu": 4.86, "N": 19.41, "O": 43.21}, "how_its_cells_were_made": "The learned potential PET-MAD-S 1.6 cooled 6 melts of about 99 atoms (starting temperature 4100 to 4500 K) at 90 to 300 K/ps, with its pressure corrected to DFT's, to 45% of their starting temperature, and then to 300 K in a few ps. VASP, in r²SCAN+rVV10 without spin, then relaxed each glass's atoms and volume at 0 K. Springs kept the hot anions from pairing. So fast a quench leaves more disorder than a real glass has, and the composition may really crystallise or unmix.", "cell": "Number 2 of 5. One cell's values scatter about the glass's.", "atoms_in_the_cell": {"Hf": 34, "Lu": 4, "N": 20, "O": 44}, "structure": {"method": "A learned potential's quench, last relaxed in r²SCAN+rVV10 by our DFT code.", "cubic_cell_side_angstrom": 10.955, "positions_angstrom": {"Hf": [[10.42, 2.04, 5.02], [9.87, 8.5, 4.21], [1.12, 6.29, 2.48], [7.38, 9.71, 7.08], [6.78, 2.0, 7.06], [7.49, 7.76, 9.53], [7.07, 9.5, 2.01], [5.55, 4.71, 8.45], [10.27, 0.98, 2.19], [2.08, 8.36, 5.26], [9.54, 0.65, 8.37], [8.67, 4.42, 6.36], [5.99, 4.38, 3.87], [3.47, 5.54, 5.86], [7.52, 1.06, 10.64], [1.32, 0.4, 10.67], [7.61, 1.24, 3.81], [2.74, 2.11, 4.67], [2.21, 0.48, 7.41], [0.47, 2.99, 7.74], [9.17, 4.79, 3.21], [0.28, 5.77, 5.59], [2.14, 5.11, 8.72], [4.88, 7.65, 7.89], [4.1, 2.2, 9.65], [1.02, 3.63, 0.57], [4.49, 7.57, 2.62], [6.88, 4.65, 0.46], [1.99, 7.74, 10.66], [6.7, 7.21, 5.25], [4.26, 1.31, 1.69], [4.7, 9.89, 10.29], [3.83, 4.43, 1.05], [9.93, 9.15, 0.39]], "Lu": [[10.18, 5.94, 10.25], [2.18, 9.9, 2.56], [4.83, 10.45, 4.77], [0.0, 8.56, 7.97]], "N": [[10.2, 4.09, 4.91], [6.06, 9.25, 8.9], [7.33, 4.42, 2.35], [1.23, 1.88, 6.11], [3.58, 8.88, 3.98], [5.07, 3.95, 10.37], [2.01, 6.36, 4.48], [7.72, 5.45, 4.79], [2.85, 2.4, 0.47], [10.3, 6.58, 3.6], [3.85, 5.64, 8.05], [1.61, 4.71, 6.76], [0.65, 1.12, 8.73], [3.36, 0.71, 3.37], [7.44, 0.8, 8.51], [9.47, 2.37, 6.96], [9.4, 9.96, 7.39], [5.48, 0.83, 10.93], [2.56, 7.65, 1.7], [0.33, 10.41, 1.36]], "O": [[9.92, 5.51, 7.33], [0.25, 4.09, 9.64], [3.99, 3.74, 4.94], [9.07, 8.96, 2.36], [3.31, 7.56, 6.59], [5.59, 8.83, 6.19], [10.55, 4.82, 1.43], [7.27, 3.91, 7.68], [6.84, 0.35, 5.72], [6.06, 0.12, 3.04], [0.9, 9.39, 9.98], [2.07, 4.47, 2.23], [6.41, 8.17, 3.35], [0.09, 7.36, 0.73], [9.42, 0.05, 10.33], [7.79, 9.1, 0.17], [5.98, 6.45, 9.38], [9.11, 2.57, 3.19], [8.16, 8.68, 5.23], [1.67, 9.66, 6.92], [5.64, 6.04, 6.6], [3.04, 10.59, 0.68], [5.09, 2.64, 7.89], [7.78, 2.97, 10.77], [0.05, 1.93, 0.59], [1.01, 6.81, 9.06], [7.52, 7.63, 7.5], [8.12, 6.03, 10.71], [4.86, 3.14, 2.36], [2.31, 5.4, 10.84], [0.71, 9.37, 4.03], [5.13, 5.85, 1.48], [8.16, 0.54, 1.75], [5.26, 8.93, 1.13], [3.7, 0.87, 6.04], [3.36, 0.27, 9.12], [0.03, 7.76, 5.98], [3.59, 8.26, 9.55], [4.98, 6.18, 4.19], [0.77, 1.74, 3.44], [2.5, 3.03, 8.71], [9.36, 0.34, 4.25], [9.55, 7.95, 9.57], [6.85, 2.79, 4.94]]}}, "density": {"method": "The volume that VASP's r²SCAN+rVV10 gave after the learned potential's quench.", "known_error": "It was 4% from the measured density (root mean square) in 45 oxide glasses and dense films.", "g_per_cm3": 9.79}, "thermal_conductivity": {"method": "Calculated by the harmonic theory of Allen and Feldman, in r²SCAN+rVV10 without spin, by our plane-wave PAW DFT code. That relaxed the cell's atoms again at its volume, to 0.003 eV/Å, and found its force constants by perturbation theory, at 500 eV and Γ. They were interpolated to 4×4×4 wavevectors, with the long-ranged forces of the Born charges. A mode's diffusivity sums its couplings to the others by the heat flux, and we gave that sum's delta function a Gaussian's standard deviation of 1.1 meV, which is four spacings of the lower half of the modes. The modes have Bose–Einstein statistics, and the structure is frozen at every temperature. Anharmonicity, the long free paths of sound waves, any electrons' heat and a film's interfaces are left out.", "known_error": "It usually reads low, and it failed its check on films. For about 55 bulk oxide glasses at room temperature, it gave a median 0.8 of the measured value, and 0.65 to 1.1 for eight in ten. About a quarter of those were measured as diffusivities, which we multiplied by our own heat capacities. For 19 oxide and nitride films the median was 0.8 too, but that range was 0.5 to 1.6, and it predicted the changes between one laboratory's films no better than assuming none. In–Zn and In–Ga–Zn oxides read 0.45 to 0.75, and no oxide of Hf or Zr could be checked. Other temperatures are nearly unchecked, and the cold values can be much lower still, as Si₃N₄'s was at 100 K.", "at_300_k_w_per_m_k": 0.801, "along_x_y_and_z_at_300_k_w_per_m_k": [0.814, 0.788, 0.8], "by_temperature_w_per_m_k": {"100 K": 0.405, "150 K": 0.549, "200 K": 0.66, "250 K": 0.741, "300 K": 0.801, "400 K": 0.876, "500 K": 0.918, "600 K": 0.943}}, "dielectric_response": {"method": "Perturbation theory in r²SCAN+rVV10 by our DFT code, on a shifted 2×2×2 mesh, with the ions' part from the harmonic modes at Γ. One soft mode can dominate that part in a cell.", "known_error": "These weren't themselves checked against measurements. In 356 oxide cells both constants were a median 2% above those of a method in VASP, whose static constant erred by about 25% against measured oxides. That one was 1.6 to 1.8 times too high for five of nine films with much La or Zr, and only 0.4 to 0.6 of the four highest measured constants, those of Nb₂O₅, SrTa₂O₆, LaLuO₃ and a bismuth borate.", "electronic_dielectric_constant": 5.24, "static_dielectric_constant": 21.1, "mean_born_charges_e": {"Hf": 4.84, "Lu": 3.84, "N": -3.23, "O": -2.62}}, "notes_on_the_results": {"remarks": ["2 of the 6 melts showed Bragg peaks at first, and ended amorphous only when cooled again, faster.", "One melt gave no relaxation. The relaxation stalled."]}, "run_times": ["r²SCAN+rVV10 relaxation, perturbation theory with a field and Allen–Feldman sums in our DFT code (102 atoms): 1,072 s on 16 vCPUs (AMD EPYC)."]}